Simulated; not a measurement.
{"property": "binding of a point defect to a dislocation", "host": "InP", "host_structure": "zinc-blende", "dislocation": "perfect screw dislocation", "burgers_vector": "1/2⟨110⟩, 4.18 Å long", "line": "⟨110⟩", "form": "glide set, reconstructed with a double period, which in r²SCAN lies 0.01 eV/Å above the lowest form found", "defect": "Si in place of In", "series": ["Substitutes for In, and its vacancy, at the perfect screw dislocation (glide set) in InP, by defect", "Si in place of In at the dislocations of InP, by dislocation"], "definition": "The defect's energy in the perfect crystal less that at its best place found at the core, each over the same cell without it, so that a positive value means attraction. The defect is defined by the atoms added and removed, and may take any shape. The main value has the Fermi level at the middle of each method's own gap, and on each side the charge that HSE06 makes stable there, among those found. The cores' own bands keep their filling.", "cell": "A periodic cell of 576 atoms, 16.7 Å long along the line, has two straight dislocations of opposite sign. Each lies 20 Å from the nearest other, and the cell was strained to cancel its mean stress, except along the line. They were begun undissociated, and the cell is too small for widely split partials. One dislocation takes the defect.", "method": "Plane-wave PAW DFT in our DFT code, at 0 K, with no vibrations or spin–orbit coupling. Every run has a cutoff of 330 eV (the middle of its fade, and below the program's default for many elements) and Gaussian smearing of 0.01 eV. r²SCAN relaxed the structures, at its own lattice. The values in HSE06 and a dielectric-dependent r²SCAN hybrid (10.3% exact exchange, which is 1/ε∞ in r²SCAN) are single points on those. Each supercell's energy follows our DFT code's search for lower electronic states, magnetic ones included. The reference is a perfect supercell of 576 atoms with the same length along the line. Forces are under 0.02 eV/Å, at the k-point (¼, ¼, ¼). Charged cells have Kumagai and Oba's correction, with r²SCAN's static permittivity (a mean of 12.7), and the two cells are aligned by the potential at the atoms farthest from the cores. A charge counts only where our own test finds its carriers bound to the defect, and not spread through the cell or along a core. A carrier that only a hybrid's own relaxation would trap is missed.", "search": "At the core the learned potential PET-MAD made 64 relaxations, from unlike sites and from random leaps. At each charge of the main search another learned potential relaxed 44 starts. DFT relaxed 20 structures: the lowest of those and some sites picked for their strain or bonding, and at other charges its own lowest and some with a bond opened. The perfect crystal was searched likewise, with 5 in DFT.", "known_errors": "This kind of calculation missed its small check against measurements. In Si, r²SCAN binds neutral O 44% and neutral B 90% more strongly than measured, and neutral Au 53% more weakly, though measurements average over sites. A weaker check of sites, mostly against images of nitride alloys, passed with 9 of 10: in eight cases in GaN, AlN and diamond (four from one experiment) r²SCAN puts the solute on the observed side of the core, as its size alone would, and in GaN it picks the dislocation that gathers more Al, but not the one that gathers more Mg. Binding energies in other hosts, and the charge levels, are unchecked. In 15 repeats, a cell with 1.8 times the atoms changed r²SCAN's binding by 0.025 eV (3%) on average, and by up to 0.08 eV (20%) for a charged dopant in GaAs. In 5, a longer line changed it by 0.016 eV (1%) on average. In 29 random cases, two searches from different seeds, one twice as wide and neither with exchanges of atoms, gave main values within 0.05 eV in 25. For a vacancy and an interstitial in SiC they differed by 0.6 and 0.7 eV (19 and 66%). In 6 cases the energy at some charge differed by over 0.1 eV, so the other charges and the levels are less sure. On 67 bindings in 14 semiconductors, r²SCAN in VASP differed by 0.024 eV (2%) on average, and at most by 0.18 eV (43%), for Cu in InP. That leaves out five in which VASP ended in another spin state, and those in which it gave no value. In 58 tests of r²SCAN, PBEsol and RPBE on small cells, these settings gave forces within 0.5% of those at 600 eV with the default cores.", "charge": {"at_the_core": 1, "in_the_perfect_crystal": 1}, "binding_energy_eV": {"r²SCAN": 0.21, "HSE06": 0.23, "dielectric-dependent r²SCAN hybrid": 0.22}, "agreement": "All find attraction. They span 0.02 eV, or 9% of their mean size.", "by_charge": {"+1": {"r²SCAN at the core": "4 P at 2.28–2.33 Å, 0.0 μB", "r²SCAN in the perfect crystal": "4 P at 2.31 Å, 0.0 μB", "binding_eV": {"r²SCAN": 0.21, "HSE06": 0.23}}, "0": {"r²SCAN at the core": "3 P at 2.25–2.35 Å, 1.0 μB", "r²SCAN in the perfect crystal": "leaves electrons in a band"}, "−1": {"r²SCAN at the core": "3 P + 1 In at 2.21–2.76 Å, 0.0 μB", "r²SCAN in the perfect crystal": "3 P at 2.33 Å, 0.0 μB, and metastable, as freeing carriers to a band gains 1.62 eV"}, "−3": {"r²SCAN at the core": "leaves electrons in a band", "r²SCAN in the perfect crystal": "not calculated"}}, "charge_levels": {"about": "Transitions between the charges that count, in eV above the perfect crystal's valence edge, so with no shallow, hydrogen-like ones. HSE06 has only the charges that r²SCAN makes stable in or near its gap, at the core or in the crystal. The core's are given only within the window in which the clean core stays neutral, as judged by the clean array's bands and by opening a bond to trap two carriers.", "r²SCAN": {"crystal's_gap": 1.03, "in_the_perfect_crystal": "none found", "window": [0.25, 0.93], "at_the_core": "none found", "binding_eV_with_the_Fermi_level_at_the_window's_ends": [0.21, 0.24]}, "HSE06": {"crystal's_gap": 1.36, "in_the_perfect_crystal": "none found", "window": [0.55, 1.25], "at_the_core": {"+1/−1": 1.17}, "binding_eV_with_the_Fermi_level_at_the_window's_ends": [0.23, 0.38]}}, "by_place": {"about": "r²SCAN's binding at each unlike place that it relaxed, with the charge +1 there and in the perfect crystal.", "columns": ["x from the core's middle (Å)", "y", "the clean site's volume (% over the crystal's)", "nearest atoms", "binding (eV)"], "rows": [[-4.9, 0.8, -2.7, "4 P at 2.28–2.33 Å", 0.21], [-2.5, 4.3, -2.5, "4 P at 2.28–2.32 Å", 0.2], [-2.5, 4.2, 0.0, "4 P at 2.29–2.33 Å", 0.05], [10.0, -9.5, 0.1, "4 P at 2.31 Å", 0.0, "between the dislocations"], [-1.4, 0.9, 10.8, "3 P at 2.28–2.33 Å", -0.02], [-1.4, 1.0, 11.0, "3 P at 2.28–2.33 Å", -0.03]]}, "structures_in_r²SCAN": {"about": "Of the main states. Atoms are given in Å from the guest, with z along the line, and at the core y normal to {111}. The crystal's nearest neighbours are 2.56 Å apart. A Löwdin charge depends on its basis, and suits only a comparison of the two places.", "clean_core": {"period_ang": 8.35, "in_8.35_ang_of_line": {"rings_of_3_4_5_or_7_atoms": {"5": 4, "7": 8}, "atoms_without_their_four_usual_neighbours": {"In bonded to 1 In and 3 P": 2, "P bonded to 3 In and 1 P": 2}}, "shortest_and_longest_bonds_ang": {"In–P": [2.52, 2.69], "P–P": [2.26, 2.26], "In–In": [2.95, 2.95]}, "least_and_greatest_bond_angle_deg": [90, 128]}, "at_the_core": {"ang_from_the_core's_middle": 4.9, "clean_site's_Voronoi_volume_percent_over_the_crystal's": -2.7, "clean_site's_neighbours": {"P": 4}, "electron's_potential_energy_at_the_clean_site_over_the_far_atoms'_eV": 0.11, "nearest_atoms": "4 P at 2.28–2.33 Å", "ang_off_its_site": 0.04, "host_atoms_that_moved_over_0.3_bonds": 0, "Lowdin_charge_e": 0.48, "moment_added_to_the_cell_muB": 0.0, "charge_correction_eV": 0.06, "atoms": ["Si 0.00 0.00 0.00", "P 1.07 -0.80 -1.84", "P -2.14 -0.78 0.10", "P 1.17 -0.73 1.87", "P 0.01 2.31 -0.27", "In 3.54 0.14 1.17", "In 1.42 -3.37 -1.39", "In 3.53 0.09 -1.74", "In -1.20 3.35 1.77", "In -3.49 0.01 -2.02", "In -2.17 -3.38 0.49", "In -3.48 0.01 2.18", "In 0.07 0.04 4.12", "In 0.07 0.05 -4.16", "In 2.41 3.43 -0.61", "In -1.21 3.35 -2.38", "In 1.38 -3.35 2.67"]}, "in_the_perfect_crystal": {"nearest_atoms": "4 P at 2.31 Å", "ang_off_its_site": 0.0, "host_atoms_that_moved_over_0.3_bonds": 0, "Lowdin_charge_e": 0.48, "moment_added_to_the_cell_muB": 0.0, "charge_correction_eV": 0.06, "atoms": ["Si 0.00 0.00 0.00", "P -2.17 -0.77 0.00", "P 0.00 2.31 0.00", "P 1.09 -0.77 1.89", "P 1.09 -0.77 -1.89", "In -1.20 3.35 2.09", "In -3.56 0.02 2.09", "In 1.18 -3.39 2.04", "In 3.58 0.02 2.04", "In -3.56 0.02 -2.09", "In 1.18 -3.39 -2.04", "In -1.20 3.35 -2.09", "In 2.41 3.35 0.00", "In 3.58 0.02 -2.04", "In -2.35 -3.39 0.00", "In -0.03 0.02 4.14", "In -0.03 0.02 -4.14"]}}, "run_times": ["r²SCAN relaxation of the host alone in the dipole's cell, with a search for lower electronic states, in our DFT code (576 atoms): 54 s on one H200.", "a search of a defect's sites and shapes, with the learned potential PET-MAD, 2 runs (576 atoms): 175 to 186 s each on 16 vCPUs (AMD EPYC, Intel Xeon).", "r²SCAN relaxation of the defect in the dipole's cell, with a search for lower electronic states, in our DFT code, 20 runs (576 atoms): 50 to 157 s each on one H100.", "relaxations with a learned potential, and not DFT, 7 runs (576 atoms): 5 to 13 s each on one shared H100.", "HSE06 single point of the defect in the dipole's cell, with a search for lower electronic states, in our DFT code, 2 runs (576 atoms): 124 to 130 s each on one H100.", "HSE06 single point of the host alone in the dipole's cell, with a search for lower electronic states, in our DFT code (576 atoms): 109 s on one H200.", "r²SCAN relaxation of carriers that the clean core traps, in the dipole's cell, with a search for lower electronic states, in our DFT code, 3 runs (576 atoms): 59 to 450 s each on one H200.", "r²SCAN relaxation of carriers that the clean core traps, in the dipole's cell, with a search for lower electronic states, in our DFT code (576 atoms): 65 s on one H100.", "HSE06 single point of carriers that the clean core traps, in the dipole's cell, with a search for lower electronic states, in our DFT code, 2 runs (576 atoms): 107 to 114 s each on one H200.", "dielectric-dependent r²SCAN hybrid single point of the defect in the dipole's cell, with a search for lower electronic states, in our DFT code (576 atoms): 165 s on one H100.", "dielectric-dependent r²SCAN hybrid single point of the host alone in the dipole's cell, with a search for lower electronic states, in our DFT code (576 atoms): 151 s on one H100.", "r²SCAN relaxation of the host alone in the perfect supercell, with a search for lower electronic states, in our DFT code (576 atoms): 46 s on one H100.", "r²SCAN relaxation of the defect in the perfect supercell, with a search for lower electronic states, in our DFT code, 5 runs (576 atoms): 50 to 101 s each on one H100.", "HSE06 single point of the defect in the perfect supercell, with a search for lower electronic states, in our DFT code (576 atoms): 124 s on one H100.", "HSE06 single point of the host alone in the perfect supercell, with a search for lower electronic states, in our DFT code (576 atoms): 111 s on one H200.", "dielectric-dependent r²SCAN hybrid single point of the defect in the perfect supercell, with a search for lower electronic states, in our DFT code (576 atoms): 166 s on one H100.", "dielectric-dependent r²SCAN hybrid single point of the host alone in the perfect supercell, with a search for lower electronic states, in our DFT code (576 atoms): 148 s on one H200."]}